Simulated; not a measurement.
{"formula": "CeRh3", "space_group": "Pm-3m", "property": "relaxed structure and ground state", "method": {"name": "LDA", "program": "dft", "in_general": "The crystal is relaxed with density functional theory in a plane-wave PAW code, using LDA, the local density approximation, with spin. DFT starts from a learned potential's guess (PET-MAD or PET-OMat) where that lies near the starting structure, and from the starting structure too where the guess goes far. A few collinear magnetic orders are tried wherever a moment survives, and the relaxation keeps the starting symmetry unless such an order lowers it. All this is at 0 K, for perfectly ordered crystals, without zero-point energy, spin–orbit coupling, a Hubbard U or long-range dispersion forces.", "caveats": ["Its PAW files were made for PBE, and in tests two programs' LDA formation energies typically differed by 0.01 eV per atom, and by 0.02 in oxides."]}, "notes": ["Ce's 4f electrons are in the valence. Functionals often place such levels poorly, and we haven't tested LDA on them."], "values": {"volume_Å3_per_atom": 15.63, "density_g_per_cm3": 11.92, "formation_energy_eV_per_atom": -0.582, "band_gap_eV": 0.0, "magnetic_order": "none"}, "structure": {"cell": {"a": 3.969}, "sites": [["Ce", "1a", 0, 0, 0], ["Rh", "3c", 0, 0.5, 0.5]], "relaxed_in": "LDA", "starting_structure": "a measured one from the Crystallography Open Database", "before_relaxation": {"space_group": "Pm-3m", "cell": {"a": 4.023}, "sites": [["Ce", "1a", 0, 0, 0], ["Rh", "3c", 0, 0.5, 0.5]]}}, "measured": ["Measured at an unlisted temperature: a = 4.023 Å (Harris et al., Journal of the Less-Common Metals 29, 299, 1972; COD 1524497). The relaxed volume is 4.0% smaller."], "notes_on_the_results": {"notes": ["Relaxed CeRh₃: space group Pm-3m, 4 atoms in the primitive cell, 15.63 Å³ per atom, 11.92 g/cm³", "Neighbours: Ce has 12 Rh at 2.81 Å [cuboctahedron]. Rh has 4 Ce at 2.81 Å and 8 Rh at 2.81 Å [cuboctahedron]. The shortest Ce–Ce distance is 3.97 Å.", "Formation energy: −0.582 eV per atom, from fcc Ce (space group Fm-3m) and fcc Rh (space group Fm-3m).", "Magnetism: no moments. No lower state came from starting with parallel or opposed spins.", "Band gap (LDA): none, so it is a metal. The density of states at the Fermi level, averaged over about 0.1 eV, is 0.76 per eV per atom."]}, "run_times": {"this_calculation": ["LDA single point, 10 runs: from 4 s (4 atoms, 500 k-points, light settings) to 72 s (8 atoms, 432 k-points, spin-polarised, light settings) on 4 vCPUs (Intel Xeon), summing to 4.0 min.", "LDA relaxation, 2 runs (4 atoms, 4 steps): 14 s (686 k-points) and 41 s (3,456 k-points) on 4 vCPUs (Intel Xeon).", "LDA single point with band energies (4 atoms, 686 k-points, bands at 140 k-points): 8 s on 4 vCPUs (Intel Xeon).", "Together these used 20 vCPU-minutes."]}}